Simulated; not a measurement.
{"formula": "LaHPo", "space_group": "P-6m2", "property": "point defect", "of": {"defect": "Y on La's site"}, "method": {"name": "r²SCAN supercell at one k-point, searched from several starting structures in PBEsol, corrected for its size, and set against HSE06's band edges", "program": "VASP 6.6.1, with our DFT code for the band edges and the permittivity, and pydefect 0.10.1 for the correction", "known_error": "This sort of defect wasn't checked systematically, but donors' levels deeper than 0.1 eV were 0.4 eV from measured ones on average, and anion vacancies' 0.6 eV; formation energies were 0.5 eV off for Schottky and Frenkel pairs, nearly all in halides, and a like calculation of neutral oxygen vacancies was 0.8 eV off."}, "notes": ["Charges from +2 to −2 were calculated, in a supercell of 48 atoms whose images lie 11.4 Å apart. There, at one mean-value k-point, away from Γ, VASP relaxed 16 defect structures with PBEsol, and then, with r²SCAN, the best at each charge that the defect held. A relaxation stops, often at its first step in the second functional, once it is predicted to gain under 4 meV more in the first or 8 meV in the second, and that gain is counted. One that runs out of steps may have up to 50 meV left. The size correction (after Kumagai and Oba) uses a static permittivity of 14.4 to 16.9 by axis.", "The band edges are HSE06's, by our DFT code, 2.2 eV apart. Aligned by the mean electrostatic potential, HSE06's valence-band top lies 0.19 eV below r²SCAN's, and its conduction-band bottom 0.09 eV above r²SCAN's, whose gap is 1.95 eV with the supercell's settings. These values leave out spin–orbit coupling, which narrows the ground state's gap by 0.59 eV. Unless it is said below, a deep level stays put while those edges move, so its depth changes by that edge's shift.", "An electron that might trap itself beside it wasn't sought. This Y has no valence electron left to give once the defect's charge is 0, so at +2 the further holes are on the host's atoms. Only the nearest neighbours are listed, so longer bonds may be left out.", "The remaining notes are on the crystal's structure and ground state.", "Nearly all the compounds of Po from which the hull is built are copies of like elements' compounds, so a missing competing phase is likelier than usual.", "Without spin–orbit coupling, the gap in r²SCAN of a compound of Pb, Bi or Po can be far wider than the real one, as it is in PbTe and Bi₂Te₃.", "With spin–orbit coupling a gap in r²SCAN is usually too narrow, so it needn't be nearer the real one than the gap without."], "caution": "Some of these results are doubtful; see the notes after them.", "structure": {"cell": {"a": 4.294, "c": 4.568}, "sites": [["La", "1a", 0, 0, 0], ["H", "1c", "1/3", "2/3", 0], ["Po", "1f", "2/3", "1/3", 0.5]], "relaxed_in": "r²SCAN", "starting_structure": "a guess, made by putting other elements into another crystal's structure, with its cell estimated from like compounds, by learned potentials and a fit to DFT's volumes"}, "values": {"stable_charges": null, "transition_levels": null, "formation_energy_with_fermi_level_at_valence_band_top_eV": null, "formation_energy_with_fermi_level_in_mid_gap_eV": null}, "ground_state": {"method": "r²SCAN", "program": "our DFT code", "energy_above_hull_meV_per_atom": 0, "magnetic_order": "none"}, "notes_on_the_results": {"notes": ["The defect's levels aren't settled, since not every starting structure settled in the search for a distortion that traps a hole there.", "What follows is what came out all the same, and none of it is settled. As the Fermi level rises through the gap, the defect's charge goes from +2 to 0. (+2/0) lies 0.52 eV above the valence-band top and 1.71 eV below the conduction-band bottom. It takes more than one electron at once (negative U), and there the charge +1 lies 0.97 eV higher.", "At a charge of 0, it has 3 H at 2.34 Å and 6 Po at 3.33 Å, where La had 3 H at 2.48 Å and 6 Po at 3.37 Å. At a charge of +2, it has 2 H at 2.17 to 2.42 Å and 6 Po at 3.20 to 3.45 Å, where La had 3 H at 2.48 Å and 6 Po at 3.37 Å (of which 1 H is now 2.90 Å away), and lies 0.3 Å off the site, and one H atom has moved 3.8 Å off its site, and two H have formed a bond of 0.78 Å.", "Formation energy, not settled: 0.10 eV with the Fermi level in mid-gap (−0.94 eV at the valence-band top and 0.10 eV at the conduction-band bottom), under the conditions of growth that favour the defect most, with chemical potentials, counted from the elements at 0 K, of −0.97 eV for Y and −1.52 eV for La, in equilibrium with solid YHPo (structure by analogy). Where the energy is below zero, the defect would form until it had moved the Fermi level.", "Much of the conduction-band bottom lies on La, whose 4f levels r²SCAN misplaces, so the defect's levels are less sure than usual. Not every starting structure settled in the search for a distortion that traps a hole at a charge of 0, so a lower state at a charge of +1 may have been missed."]}, "run_times": {"this_property": ["Our DFT code, r²SCAN single point (3 atoms, 135 k-points): 2 s on 4 vCPUs (Intel Xeon).", "Our DFT code, HSE06 single point with band energies (3 atoms, 135 k-points, bands at 4 k-points): 14 s on 16 vCPUs (AMD EPYC).", "Our DFT code, r²SCAN single point with band energies (3 atoms, 7×7×7 k-mesh, bands at 4 k-points): 3 s on 4 vCPUs (AMD EPYC).", "Our DFT code, r²SCAN DFPT Γ-point phonons, permittivity and Born charges with their ground state (3 atoms, 294 k-points, 384-point k-mesh for the field's response in a reduced basis, 1,440-point k-mesh for the sum of the electric susceptibility): 73 s on 4 vCPUs (AMD EPYC).", "pydefect, finite-size charge corrections, 23 runs: 2 to 3 s each on 4 vCPUs (AMD EPYC), summing to 56 s.", "Its runs, timed or not, include those on the perfect crystal, and any on an element, but not those behind its hull of competing phases."]}}